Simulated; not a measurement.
{"formula": "MnCoRh2", "space_group": "P4/mmm", "property": "Bader charges", "method": {"name": "r²SCAN, with Bader's analysis of the density", "program": "our DFT code", "known_error": "In our tests on over 100 crystals, our DFT code's and VASP's mean charges of an element differed by 0.01 e in the median, and by about 0.3 e at most, in perchlorates, where our DFT code's match a calculation with all the electrons."}, "notes": ["A Bader charge is not an oxidation state: in a salt it's usually smaller, and in an alloy it also counts how the atoms share the space.", "Our own script averages the atoms' charges, and gives any maximum of the density on a bond between two like atoms of a non-metal or metalloid to those atoms.", "Electrons between the atoms, as in an electride, count as an atom's unless the density has a maximum there.", "The remaining notes are on the crystal's structure and ground state.", "r²SCAN puts the magnetic metals Cr, Fe and Co too low in energy beside many of their compounds, so one that has been made can seem unstable, most of all where that element is among its competing phases.", "r²SCAN can give a metal moments that are too large, or that the real one lacks, and can choose the wrong order."], "caution": "The crystal's structure or ground state is in some doubt; see the notes after the results.", "structure": {"cell": {"a": 4.255, "c": 3}, "sites": [["Mn", "1a", 0, 0, 0], ["Co", "1c", 0.5, 0.5, 0], ["Rh", "2e", 0, 0.5, 0.5]], "relaxed_in": "r²SCAN", "starting_structure": "a calculated one from the Alexandria database"}, "values": {"mean_charges_e": {"Mn": 0.82, "Co": 0.42, "Rh": -0.62}, "mean_basin_volumes_Å3": {"Mn": 10.1, "Co": 10.9, "Rh": 16.6}}, "ground_state": {"method": "r²SCAN", "program": "our DFT code", "energy_above_hull_meV_per_atom": 20, "magnetic_order": "ferromagnetic"}, "notes_on_the_results": {"notes": ["The remaining notes are on the crystal's structure and ground state.", "The crystal's relaxation moved far from the starting structure.", "The ground state leaves out spin–orbit coupling, which is strong on Rh, and can change or remove the moments, and with them the order and any gap."]}, "run_times": {"this_property": ["Our DFT code, r²SCAN single point with Bader charges (4 atoms, 3,630 k-points, spin-polarised): 2.1 min on 4 vCPUs (Intel Xeon)."]}}